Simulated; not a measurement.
{"material": "amorphous Ta₀.₉Y₀.₁O₂.₄ on monolayer WS₂", "family": "amorphous insulators on monolayer channels", "design": {"channel": "WS2", "host": "Ta", "guest": "Y", "share": 0.1, "nitrogen": 0}, "what": "one cell of amorphous Ta₀.₉Y₀.₁O₂.₄", "formula": "Ta27Y3O72", "method": "Quenched from the melt with the learned potential PET-MAD, which also gave the vibrations, and relaxed with its cell in r²SCAN (our DFT code). The gap with vibrations is from one snapshot, so its difference from the gap at rest is noisy. A gap is at Γ. It passes over one filled level for every 20 anions, and up to as many empty ones that are spread over fewer than ten atoms. The optical permittivity is from r²SCAN in VASP.", "check_against_measurements": {"summary": "This method failed its check, against 20 barriers for holes by photoemission on MoS₂ and WS₂ of one or more layers. A change of insulator was 1.31 eV off (root mean square), where 0.5 was allowed and predicting no change gives 1.28. The values were 1.0 eV off, and the worst, one each of TiO₂ and ZnO, 2.5 eV. Three changes of channel on silica were 0.95 eV off, against 0.57. Six conduction edges by internal photoemission were from 0.4 eV too low to 1.4 eV too high. These figures are from before hydrogen was tethered to the anions in the melt. The channel's gap, which the barrier for electrons subtracts, is unchecked, as are the density, the permittivity and the bonds.", "properties": {}}, "caveats": ["By our own rule, a cell is partly crystallised if its cations' strongest Bragg peak is over half a perfect crystal's. Glassy ones have 0.15 to 0.4 of it, and some lie between.", "The hybrid's gaps of these glasses can miss those of real films by about 2 eV either way. Silica's is 9.9 eV against a measured 8.9 (Afanas'ev and Stesmans, 2000)."], "quench_ps": 13.8, "partly_crystallised": false, "density_g_cm3": 6.803, "optical_permittivity_zz": 3.896, "gap_ev": {"r2scan": 3.987, "hse06": 5.028, "dielectric_dependent_pbe0": 5.857, "dielectric_dependent_pbe0_with_vibrations": 5.36}, "cations": {"Ta": {"anions_around": 5.407, "median_bond_angstrom": 1.948}, "Y": {"anions_around": 7.0, "median_bond_angstrom": 2.322}}, "largest_force_left_ev_angstrom": 0.029, "structure_from_learned_potential": {"lattice_angstrom": [[11.527, 0.0, 0.0], [0.0, 11.527, 0.0], [0.0, 0.0, 11.527]], "sites_fractional": [["O", 0.5922, 0.5411, 0.1666], ["O", 0.3348, 0.3266, 0.5139], ["O", 0.2238, 0.9862, 0.8082], ["O", 0.3773, 0.7075, 0.0995], ["Ta", 0.3793, 0.2514, 0.3432], ["Y", 0.3957, 0.5626, 0.2177], ["O", 0.1868, 0.2963, 0.0868], ["Ta", 0.3361, 0.2761, 0.0373], ["O", 0.9899, 0.6576, 0.2967], ["O", 0.755, 0.9569, 0.1402], ["Ta", 0.6382, 0.1802, 0.8483], ["O", 0.5274, 0.0631, 0.875], ["O", 0.2677, 0.6045, 0.7692], ["O", 0.9937, 0.3801, 0.1867], ["O", 0.1549, 0.639, 0.5267], ["Ta", 0.8062, 0.5033, 0.5683], ["Ta", 0.0633, 0.5276, 0.2203], ["Ta", 0.1141, 0.9124, 0.713], ["O", 0.7933, 0.2065, 0.3807], ["Ta", 0.8438, 0.9211, 0.8651], ["O", 0.7772, 0.28, 0.8583], ["O", 0.998, 0.2873, 0.9316], ["O", 0.3743, 0.1336, 0.6835], ["Ta", 0.6508, 0.9603, 0.2611], ["O", 0.7429, 0.5163, 0.9917], ["O", 0.1114, 0.4764, 0.3756], ["O", 0.3968, 0.2149, 0.1806], ["O", 0.6183, 0.1167, 0.2665], ["O", 0.0215, 0.4867, 0.8], ["O", 0.4481, 0.9122, 0.7395], ["O", 0.8721, 0.1785, 0.1305], ["O", 0.7691, 0.6864, 0.1819], ["O", 0.398, 0.9465, 0.0412], ["Ta", 0.5445, 0.6454, 0.5456], ["O", 0.1163, 0.8084, 0.4188], ["O", 0.7537, 0.0529, 0.8857], ["O", 0.9028, 0.8137, 0.5128], ["O", 0.6155, 0.9802, 0.5656], ["O", 0.6015, 0.2162, 0.6935], ["O", 0.9404, 0.9255, 0.0073], ["O", 0.5073, 0.8863, 0.251], ["Ta", 0.5912, 0.4342, 0.0349], ["Ta", 0.2769, 0.7614, 0.4616], ["Ta", 0.9942, 0.699, 0.4556], ["O", 0.1734, 0.4449, 0.6237], ["O", 0.4342, 0.4134, 0.0904], ["O", 0.7266, 0.8961, 0.384], ["Y", 0.4322, 0.984, 0.5595], ["O", 0.0664, 0.7423, 0.7355], ["Ta", 0.3928, 0.4931, 0.8111], ["Ta", 0.9219, 0.0162, 0.141], ["O", 0.4824, 0.6356, 0.711], ["O", 0.5634, 0.6266, 0.3735], ["O", 0.3336, 0.7237, 0.3159], ["O", 0.471, 0.1625, 0.4725], ["O", 0.8111, 0.6133, 0.4271], ["O", 0.6705, 0.3144, 0.1193], ["O", 0.2492, 0.8136, 0.6437], ["Ta", 0.4517, 0.2481, 0.6147], ["Ta", 0.02, 0.2518, 0.088], ["O", 0.8431, 0.0487, 0.559], ["O", 0.9636, 0.9612, 0.2808], ["O", 0.8146, 0.4639, 0.7259], ["Ta", 0.102, 0.5839, 0.7007], ["O", 0.5523, 0.2904, 0.9336], ["O", 0.6647, 0.7431, 0.5652], ["O", 0.8576, 0.3695, 0.5088], ["O", 0.2051, 0.5515, 0.1663], ["Ta", 0.9126, 0.3451, 0.7975], ["O", 0.9751, 0.9683, 0.7846], ["O", 0.7535, 0.4339, 0.296], ["O", 0.4442, 0.3977, 0.695], ["O", 0.8122, 0.7605, 0.9269], ["O", 0.9593, 0.5872, 0.5893], ["O", 0.9436, 0.2498, 0.6747], ["O", 0.3146, 0.389, 0.9023], ["Ta", 0.3762, 0.9905, 0.8872], ["O", 0.3363, 0.8059, 0.8845], ["O", 0.1085, 0.9867, 0.5778], ["Ta", 0.704, 0.5851, 0.2978], ["O", 0.0278, 0.1687, 0.434], ["Ta", 0.8975, 0.1952, 0.5097], ["O", 0.0719, 0.1, 0.1202], ["O", 0.9747, 0.5912, 0.0736], ["O", 0.7767, 0.8715, 0.7222], ["O", 0.3023, 0.9214, 0.4386], ["O", 0.2589, 0.1535, 0.3576], ["Ta", 0.6826, 0.2749, 0.2784], ["Ta", 0.8296, 0.6431, 0.0359], ["Y", 0.1339, 0.0046, 0.3688], ["Ta", 0.7545, 0.9053, 0.5605], ["O", 0.5173, 0.525, 0.9085], ["Ta", 0.374, 0.7643, 0.7382], ["O", 0.5493, 0.3269, 0.3444], ["O", 0.3612, 0.5821, 0.4932], ["O", 0.4366, 0.7819, 0.5458], ["O", 0.3207, 0.4075, 0.3227], ["O", 0.6399, 0.5065, 0.5622], ["Ta", 0.2428, 0.4675, 0.4772], ["O", 0.3282, 0.1444, 0.9446], ["Ta", 0.3602, 0.848, 0.1719], ["O", 0.2205, 0.9085, 0.2112]]}, "structure_after_r2scan": {"lattice_angstrom": [[11.534, 0.163, -0.099], [0.163, 11.373, -0.016], [-0.099, -0.016, 11.734]], "sites_fractional": [["O", 0.5808, 0.5414, 0.1697], ["O", 0.3412, 0.3363, 0.5118], ["O", 0.2325, 0.9879, 0.8083], ["O", 0.362, 0.708, 0.1026], ["Ta", 0.3702, 0.252, 0.3487], ["Y", 0.3847, 0.5603, 0.2148], ["O", 0.1749, 0.2992, 0.0877], ["Ta", 0.3242, 0.275, 0.0445], ["O", 0.9824, 0.677, 0.2813], ["O", 0.7602, 0.958, 0.1419], ["Ta", 0.6412, 0.179, 0.8435], ["O", 0.5278, 0.0674, 0.8781], ["O", 0.2698, 0.6022, 0.7659], ["O", 0.9921, 0.3854, 0.1959], ["O", 0.1655, 0.6449, 0.5327], ["Ta", 0.8086, 0.5134, 0.5609], ["Ta", 0.0538, 0.5383, 0.2129], ["Ta", 0.1205, 0.9129, 0.7159], ["O", 0.7772, 0.2105, 0.3981], ["Ta", 0.8513, 0.9153, 0.8627], ["O", 0.7772, 0.2786, 0.8421], ["O", 0.9791, 0.3098, 0.9397], ["O", 0.3736, 0.1387, 0.6786], ["Ta", 0.6576, 0.9528, 0.2604], ["O", 0.7312, 0.5135, 0.9966], ["O", 0.0997, 0.5142, 0.3785], ["O", 0.3819, 0.2128, 0.1888], ["O", 0.6157, 0.1099, 0.2715], ["O", 0.0267, 0.4879, 0.7949], ["O", 0.4557, 0.9117, 0.7442], ["O", 0.8692, 0.1818, 0.1411], ["O", 0.7548, 0.6886, 0.1777], ["O", 0.4041, 0.9434, 0.0436], ["Ta", 0.5546, 0.6383, 0.5511], ["O", 0.1268, 0.8033, 0.409], ["O", 0.7575, 0.0484, 0.8819], ["O", 0.9138, 0.807, 0.5026], ["O", 0.622, 0.9607, 0.5657], ["O", 0.6028, 0.205, 0.6897], ["O", 0.9389, 0.9114, 0.0077], ["O", 0.5185, 0.8739, 0.2439], ["Ta", 0.5841, 0.4315, 0.038], ["Ta", 0.2866, 0.7615, 0.4641], ["Ta", 0.0073, 0.6917, 0.4414], ["O", 0.1709, 0.4432, 0.6158], ["O", 0.4273, 0.4071, 0.092], ["O", 0.7339, 0.8913, 0.3847], ["Y", 0.4395, 0.9835, 0.5654], ["O", 0.0723, 0.746, 0.7346], ["Ta", 0.3868, 0.4872, 0.8185], ["Ta", 0.9249, 0.0155, 0.134], ["O", 0.4898, 0.6281, 0.7103], ["O", 0.568, 0.6287, 0.3808], ["O", 0.3421, 0.7275, 0.3193], ["O", 0.4696, 0.1602, 0.4718], ["O", 0.8168, 0.6067, 0.4141], ["O", 0.6575, 0.3073, 0.1248], ["O", 0.2598, 0.8154, 0.6453], ["Ta", 0.4537, 0.2499, 0.6128], ["Ta", 0.0077, 0.2594, 0.0872], ["O", 0.844, 0.0462, 0.5619], ["O", 0.9766, 0.9667, 0.2707], ["O", 0.8176, 0.4744, 0.7193], ["Ta", 0.1025, 0.5839, 0.6967], ["O", 0.5628, 0.2999, 0.9241], ["O", 0.6865, 0.7191, 0.5734], ["O", 0.8664, 0.3764, 0.5087], ["O", 0.1964, 0.5516, 0.1615], ["Ta", 0.9095, 0.352, 0.791], ["O", 0.9853, 0.9695, 0.7942], ["O", 0.7446, 0.4288, 0.2946], ["O", 0.4443, 0.3924, 0.7041], ["O", 0.7994, 0.7591, 0.9227], ["O", 0.9662, 0.5901, 0.5836], ["O", 0.9475, 0.2502, 0.6749], ["O", 0.3079, 0.3845, 0.9058], ["Ta", 0.3822, 0.9883, 0.8915], ["O", 0.3493, 0.8016, 0.8849], ["O", 0.105, 0.9829, 0.5807], ["Ta", 0.6975, 0.5845, 0.2944], ["O", 0.0189, 0.1662, 0.4334], ["Ta", 0.8947, 0.1967, 0.5144], ["O", 0.0627, 0.1012, 0.088], ["O", 0.9625, 0.5912, 0.0697], ["O", 0.7975, 0.8634, 0.7162], ["O", 0.3072, 0.9243, 0.4476], ["O", 0.2503, 0.1582, 0.369], ["Ta", 0.6715, 0.2719, 0.2839], ["Ta", 0.8151, 0.645, 0.0347], ["Y", 0.1348, 0.0045, 0.3781], ["Ta", 0.7687, 0.8983, 0.5587], ["O", 0.501, 0.5323, 0.9208], ["Ta", 0.3849, 0.7622, 0.7398], ["O", 0.5365, 0.3299, 0.3413], ["O", 0.3651, 0.5826, 0.4938], ["O", 0.4484, 0.7793, 0.5492], ["O", 0.3013, 0.4111, 0.3245], ["O", 0.6424, 0.4901, 0.556], ["Ta", 0.2402, 0.4779, 0.4759], ["O", 0.3281, 0.1422, 0.9529], ["Ta", 0.364, 0.8503, 0.1746], ["O", 0.2316, 0.9241, 0.2195]]}, "run_times": ["r²SCAN and HSE06 on the channel in our DFT code, 2 runs (3 to 12 atoms): 22 to 28 s each on 16 vCPUs (AMD EPYC, Intel Xeon).", "melt, quench and vibrations of the glass with PET-MAD, 6 runs (102 atoms): 2,096 to 2,597 s each on 4 vCPUs (AMD EPYC).", "r²SCAN relaxation of the glass in our DFT code, 6 runs (102 atoms): 348 to 755 s each on 16 vCPUs (AMD EPYC).", "levels of the glass in our DFT code, once with HSE06 and twice with dielectric-dependent PBE0, 6 runs (102 atoms): 241 to 563 s each on 16 vCPUs (AMD EPYC).", "melt and quench of the film with PET-MAD, 16 runs (121 atoms): 1,140 to 2,093 s each on 4 vCPUs (AMD EPYC, Intel Xeon).", "relaxation of the sheet on the film with PET-MAD and D3, 16 runs (157 atoms): 261 to 845 s each on 4 vCPUs (AMD EPYC, Intel Xeon).", "r²SCAN+rVV10 relaxation of the stack in our DFT code, 16 runs (157 atoms): 61 to 223 s each on 16 vCPUs (AMD EPYC, Intel Xeon)."]}